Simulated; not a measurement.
{"formula": "Tl2HfSe3", "space_group": "P2_1/m", "property": "point defect", "of": {"defect": "Al on Hf's site"}, "method": {"name": "r²SCAN+rVV10 supercell at one k-point, searched from several starting structures in PBEsol, corrected for its size, and set against HSE06's band edges", "program": "VASP 6.6.1, with our DFT code for the band edges and the permittivity, and pydefect 0.10.1 for the correction", "known_error": "Twenty-four acceptors' levels were 0.26 eV from measured ones on average, and mostly too deep; formation energies were 0.5 eV off for Schottky and Frenkel pairs, nearly all in halides, and a like calculation of neutral oxygen vacancies was 0.8 eV off."}, "notes": ["Charges from +1 to −1 were calculated, in a supercell of 48 atoms whose images lie 11.3 Å apart. There, at one mean-value k-point, away from Γ, VASP relaxed eight defect structures with PBEsol, and then, with r²SCAN+rVV10, the best at each charge that the defect held. A relaxation stops, often at its first step in the second functional, once it is predicted to gain under 4 meV more in the first or 8 meV in the second, and that gain is counted. One that runs out of steps may have up to 50 meV left. The size correction (after Kumagai and Oba) uses a static permittivity of 21 to 29 by axis.", "Only the nearest neighbours are listed, so longer bonds may be left out.", "The remaining notes are on the crystal's structure and ground state.", "Without spin–orbit coupling, a narrow gap in r²SCAN+rVV10 of a compound of Sb, Te, Hg or Tl can be too wide as well as too narrow.", "With spin–orbit coupling a gap in r²SCAN+rVV10 is usually too narrow, so it needn't be nearer the real one than the gap without."], "values": {"host_band_gap_eV": 1.02, "stable_charges": [0, -1], "transition_levels": [{"charges": "0/-1", "above_valence_band_eV": 0.01, "below_conduction_band_eV": 1.02, "kind": "shallow acceptor"}], "formation_energy_with_fermi_level_at_valence_band_top_eV": {"0": 0.66, "-1": 0.67}, "formation_energy_with_fermi_level_in_mid_gap_eV": 0.16, "growth_for_these_energies": {"favours_the_defect": "most", "chemical_potentials_from_elements_at_0_K_eV": {"Al": -2.77, "Hf": -4.68}, "in_equilibrium_with": ["solid TlSe from the Materials Project", "solid TlAlSe₂ from the Materials Project"]}}, "structure": {"cell": {"a": 8.146, "b": 3.882, "c": 10.623, "beta": 97.39}, "sites": [["Tl", "2e", 0.0639, 0.25, 0.1587], ["Tl", "2e", 0.7504, 0.25, 0.5038], ["Hf", "2e", 0.4101, 0.25, 0.8345], ["Se", "2e", 0.1307, 0.25, 0.69], ["Se", "2e", 0.4526, 0.25, 0.2891], ["Se", "2e", 0.6913, 0.25, 0.0139]], "relaxed_in": "r²SCAN+rVV10", "starting_structure": "a measured one from the Crystallography Open Database"}, "ground_state": {"method": "r²SCAN+rVV10", "program": "our DFT code", "energy_above_hull_meV_per_atom": 0, "magnetic_order": "none"}, "notes_on_the_results": {"notes": ["Aligned by the mean electrostatic potential, HSE06's valence-band top lies 0.08 eV below r²SCAN+rVV10's, and its conduction-band bottom 0.20 eV above r²SCAN+rVV10's, whose gap is 0.75 eV with the supercell's settings. These values leave out spin–orbit coupling, which narrows the ground state's gap by 0.13 eV. Unless it is said below, a deep level stays put while those edges move, so its depth changes by that edge's shift.", "The level (0/−1) is shallow: no deeper state of its hole was found by a search that began in PBEsol, and a hydrogen-like model with a calculated band mass of 0.32 free-electron masses binds it by under 0.01 eV.", "At a charge of −1, it has 6 Se at 2.51 to 2.67 Å, where Hf had 6 Se at 2.58 to 2.78 Å.", "With the Fermi level less than 0.36 eV below the conduction-band bottom its energy is below zero, so it would form until it had pushed the Fermi level back."]}, "run_times": {"this_property": ["Our DFT code, r²SCAN single point, 2 runs (12 atoms): 16 s (30 k-points) and 35 s (120 k-points) on 4 vCPUs (AMD EPYC).", "Our DFT code, r²SCAN single point with band energies (12 atoms, 72 k-points, bands at 137 k-points): 18 s on 16 vCPUs (AMD EPYC).", "Our DFT code, r²SCAN single point with band energies (12 atoms, 72 k-points, bands at 28 k-points): 30 s on 4 vCPUs (AMD EPYC).", "Our DFT code, HSE06 single point with band energies (12 atoms, 48 k-points, bands at 1 k-point): 3.3 min on 16 vCPUs (AMD EPYC).", "Our DFT code, r²SCAN single point with band energies (12 atoms, 70 k-points, bands at 4 k-points): 19 s on 4 vCPUs (AMD EPYC).", "Our DFT code, r²SCAN DFPT Γ-point phonons, permittivity and Born charges with their ground state (12 atoms, 72 k-points, 270-point k-mesh for the density and further k-points of its own for the field's response): 11 s on one H100 GPU.", "pydefect, finite-size charge corrections, 7 runs: 2 s each on 4 vCPUs (AMD EPYC), summing to 14 s.", "Its runs, timed or not, include those on the perfect crystal, and any on an element, but not those behind its hull of competing phases."]}}